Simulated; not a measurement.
{"formula": "TiTaNi", "space_group": "Fmmm", "property": "magnetic ground state among collinear orders", "method": {"name": "r²SCAN", "program": "dft", "known_error": "On metals with no moment on V to Ni or in an f shell in our tests, it told rightly whether a magnet has a net moment or is an antiferromagnet in 4 of 7, gave moments to 7 of 18 that have no magnetic order, and made weak magnets' moments several times too large. Its competing phases and elements may have used any of our builds. Put on one zero, their energies agreed within 0.13 meV per atom in nine of ten, but about one magnetic run in fifty ended in another state."}, "notes": ["The moments are spins alone, and a site's is that within a sphere whose radius is about 0.4 of its atom's shortest bond.", "The values with spin–orbit coupling rest on a further run, with no atom moved and the spins started along c. All the others leave it out.", "This is the lowest state found from 11 collinear starts."], "caution": "Some of these results are doubtful; see the notes after them.", "values": {"magnetic_order": "ferromagnetic", "kind_of_order_is_decided_in_this_method": false, "net_moment_μB_per_formula_unit": 0.14, "magnetisation_T": 0.036, "site_moments_μB": {"Ti": 0.14, "Ta": -0.04}, "spin_polarisation_at_fermi_level_percent": -10, "with_spin_orbit": {"sizes_of_spin_moments_μB": {"Ti": 0.18}, "net_spin_moment_μB_per_formula_unit": 0.18}, "without_it_on_the_same_k_points": {"sizes_of_spin_moments_μB": {"Ti": 0.15}, "net_spin_moment_μB_per_formula_unit": 0.16}}, "structure": {"cell": {"a": 4.864, "b": 8.408, "c": 8.821}, "sites": [["Ti", "8i", 0, 0, 0.1571], ["Ta", "8h", 0, 0.3393, 0], ["Ni", "8f", 0.25, 0.25, 0.25]], "relaxed_in": "r²SCAN", "starting_structure": "a calculated one from the Alexandria database"}, "ground_state": {"method": "r²SCAN", "program": "dft", "energy_above_hull_meV_per_atom": 7}, "notes_on_the_results": {"notes": ["Its moments are too faint for the states to be ranked, so the kind of order isn't decided.", "The polarisation is averaged over about 0.1 eV, and is negative since it favours the minority spin.", "DFT often gives a metal weak moments that the real one lacks, so this one's may not be real."]}}